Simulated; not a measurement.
{"formula": "HfSe3", "space_group": "P2_1/m", "property": "phonon spectrum", "method": {"name": "harmonic phonons by finite displacements in r²SCAN+rVV10", "program": "The DFT code for the forces and phonopy 4.13 for the interpolation, with our own scripts for the force constants and sums", "known_error": "In our tests of r²SCAN on insulators without moments, the highest optical frequency at Γ, without any longitudinal shift, was typically 1.3% from the measured one (91 crystals) and the entropy at 298 K 1.2% (62), with nine in ten within about 6 and 4%, but one soft polar mode was 30% too low."}, "notes": ["The force constants are from frozen waves at 10 distinct wavevectors, on a superlattice that is at least 10 Å across.", "The LO–TO splitting is from Born charges and ε∞ found by perturbation theory with r²SCAN.", "The optical frequencies at Γ are without the shift of the longitudinal modes.", "The sums over the modes are given whether or not the crystal survives to each temperature, and leave out anharmonicity and thermal expansion.", "An instability between the calculated wavevectors could be missed, as could a weak one to a uniform strain.", "The Debye temperature is that of a Debye spectrum with the same mean frequency, and can lie far from the usual one, which rests on the sound waves.", "The dispersion's lines are in the reciprocal axes of the conventional cell, and run from Γ up to the wave that doubles the primitive cell. A point with * is interpolated, which is least sure for the lowest branches, and can make a real mode imaginary. At ζ = 0 the longitudinal modes have their shift for that direction.", "Wavevectors q are in the reciprocal axes of the conventional cell.", "The values leave out spin–orbit coupling.", "The remaining notes are on the crystal's structure and ground state.", "With spin–orbit coupling a gap in r²SCAN+rVV10 is usually too narrow, so it needn't be nearer the real one than the gap without."], "caution": "Some of these results are doubtful; see the notes after them.", "values": {"has_imaginary_modes": false, "highest_frequency_cm-1": 310, "optical_frequencies_at_gamma_cm-1": [49, 55, 57, 61, 64, 65, 100, 133, 133, 140, 150, 155, 166, 168, 168, 180, 197, 205, 222, 290, 292], "highest_longitudinal_frequency_at_gamma_cm-1": 293, "frequencies_at_zone_boundary_cm-1": {"q = (0, 0, 1/2)": [14, 19, 32, 46, 55, 60, 60, 61, 64, 92, 134, 134, 140, 150, 155, 165, 167, 172, 180, 197, 205, 227, 291, 294], "q = (1/2, 0, 0)": [45, 48, 53, 60, 79, 80, 82, 82, 100, 100, 136, 136, 151, 151, 155, 157, 170, 173, 191, 193, 213, 214, 306, 310], "q = (0, 1/2, 0)": [46, 46, 79, 79, 82, 82, 113, 113, 130, 130, 144, 144, 155, 155, 170, 170, 177, 177, 187, 187, 204, 204, 284, 284], "q = (0, 1/2, 1/2)": [46, 46, 80, 80, 82, 82, 111, 111, 130, 130, 144, 144, 155, 155, 170, 170, 177, 177, 187, 187, 204, 204, 284, 284], "q = (1/2, 0, 1/2)": [46, 48, 54, 56, 79, 82, 83, 83, 99, 100, 136, 136, 151, 151, 155, 158, 168, 171, 191, 193, 213, 214, 306, 310], "q = (1/2, 1/2, 0)": [81, 81, 94, 94, 98, 98, 107, 107, 138, 138, 150, 150, 160, 160, 169, 169, 172, 172, 198, 198, 201, 201, 302, 302], "q = (1/2, 1/2, 1/2)": [81, 81, 92, 92, 98, 98, 109, 109, 139, 139, 149, 149, 159, 159, 169, 169, 172, 172, 198, 198, 201, 201, 302, 302]}, "dispersion_cm-1": {"(ζ, 0, 0)": {"ζ = 0": [0, 0, 0, 49, 55, 58, 61, 65, 65, 100, 133, 139, 140, 150, 155, 166, 168, 168, 187, 197, 205, 222, 290, 292], "ζ = 1/8*": [12, 14, 29, 54, 59, 63, 64, 68, 68, 98, 133, 140, 140, 150, 155, 164, 169, 173, 188, 194, 206, 222, 292, 294], "ζ = 1/4*": [27, 27, 53, 53, 71, 71, 73, 74, 79, 97, 134, 139, 143, 150, 154, 163, 170, 179, 188, 191, 207, 220, 298, 301], "ζ = 3/8*": [38, 42, 51, 64, 76, 78, 79, 80, 93, 99, 134, 137, 148, 151, 152, 162, 170, 176, 188, 193, 210, 217, 304, 307], "ζ = 1/2": [45, 48, 53, 60, 79, 80, 82, 82, 100, 100, 136, 136, 151, 151, 155, 157, 170, 173, 191, 193, 213, 214, 306, 310]}, "(0, ζ, 0)": {"ζ = 0": [0, 0, 0, 49, 55, 57, 61, 65, 65, 100, 133, 133, 140, 150, 166, 168, 168, 180, 197, 202, 205, 222, 290, 292], "ζ = 1/8*": [21, 22, 49, 49, 53, 55, 79, 81, 87, 95, 137, 142, 145, 159, 163, 166, 169, 176, 195, 196, 208, 217, 288, 290], "ζ = 1/4*": [43, 47, 48, 55, 64, 80, 96, 100, 108, 118, 143, 149, 151, 154, 164, 165, 170, 181, 188, 191, 208, 209, 286, 288], "ζ = 3/8*": [46, 47, 69, 71, 77, 79, 110, 115, 127, 134, 142, 144, 149, 152, 169, 170, 171, 184, 186, 186, 204, 207, 284, 286], "ζ = 1/2": [46, 46, 79, 79, 82, 82, 113, 113, 130, 130, 144, 144, 155, 155, 170, 170, 177, 177, 187, 187, 204, 204, 284, 284]}, "(0, 0, ζ)": {"ζ = 0": [0, 0, 0, 49, 55, 57, 61, 65, 65, 100, 133, 133, 140, 150, 155, 166, 168, 169, 180, 197, 205, 227, 292, 293], "ζ = 1/8*": [5, 7, 12, 49, 55, 57, 61, 64, 65, 99, 133, 133, 140, 150, 155, 166, 168, 170, 180, 197, 205, 227, 292, 293], "ζ = 1/4*": [9, 13, 22, 47, 55, 58, 61, 63, 64, 96, 133, 134, 140, 150, 155, 165, 167, 171, 180, 197, 205, 227, 291, 293], "ζ = 3/8*": [13, 18, 29, 46, 55, 59, 60, 61, 64, 93, 134, 134, 140, 150, 155, 165, 167, 172, 180, 197, 205, 227, 291, 293], "ζ = 1/2": [14, 19, 32, 46, 55, 60, 60, 61, 64, 92, 134, 134, 140, 150, 155, 165, 167, 172, 180, 197, 205, 227, 291, 294]}}, "density_of_states": {"bin_width_cm-1": 20, "percent_of_modes": [0, 2, 6, 13, 11, 6, 7, 15, 16, 9, 8, 0, 0, 0, 5, 3]}, "mean_frequency_cm-1": 145, "mean_frequency_by_element_cm-1": {"Hf": 126, "Se": 152}, "debye_temperature_of_the_mean_frequency_K": 278, "widest_gap_cm-1": 57, "branch_groups": [{"branches": 22, "range_cm-1": [0, 227], "kinetic_energy_percent": {"Se": 73, "Hf": 27}}, {"branches": 2, "range_cm-1": [284, 310], "kinetic_energy_percent": {"Se": 97}}], "zero_point_energy_meV_per_atom": 27.0, "vibrational_free_energy_meV_per_atom": {"50 K": 26, "100 K": 21, "200 K": -1, "298 K": -35, "600 K": -181, "1000 K": -436}, "vibrational_entropy_J_per_K_mol_atoms": {"50 K": 4.9, "100 K": 14.1, "200 K": 28.2, "298 K": 37.4, "600 K": 54.4, "1000 K": 67.1}, "isochoric_heat_capacity_J_per_K_mol_atoms": {"50 K": 9.0, "100 K": 17.4, "200 K": 22.5, "298 K": 23.8, "600 K": 24.6, "1000 K": 24.8}, "isochoric_specific_heat_at_298_K_J_per_g_K": 0.229, "mean_on_site_force_constant_N_per_m": {"Hf": 199, "Se": 129}, "rms_displacement_along_one_axis_at_298_K_Å": {"Hf": 0.082, "Se": 0.1}, "rms_displacement_along_one_axis_at_0_K_Å": {"Hf": 0.031, "Se": 0.043}, "rms_displacement_by_axis_at_298_K_Å": {"Hf": {"a": 0.086, "b": 0.072, "c": 0.089}, "Se": {"a": 0.091, "b": 0.101, "c": 0.109}}}, "measured": ["Measured: highest zone-centre phonon 296 cm⁻¹ (298 K, Ag mode, Raman).", "Measured: highest zone-centre phonon 296 cm⁻¹ (type B, Ag diatomic stretching mode, Raman scattering).", "Measured: highest zone-centre phonon 295 cm⁻¹ (298 K, Ag mode, Raman)."], "structure": {"cell": {"a": 5.404, "b": 3.726, "c": 9.464, "beta": 97.66}, "sites": [["Hf", "2e", 0.214, 0.25, 0.3435], ["Se", "2e", 0.047, 0.25, 0.8259], ["Se", "2e", 0.6117, 0.25, 0.8307], ["Se", "2e", 0.7372, 0.25, 0.4469]], "relaxed_in": "r²SCAN+rVV10", "starting_structure": "a calculated one from the Materials Project"}, "ground_state": {"method": "r²SCAN+rVV10", "program": "dft", "energy_above_hull_meV_per_atom": 0, "magnetic_order": "none"}, "notes_on_the_results": {"notes": ["The zone's boundary is listed only where a wave doubles the cell. The softest mode there has 55% of its kinetic energy on Se and 45% on Hf, and moves the atoms mostly along a.", "The displacements are rough, since they rest on long waves that slide layers, chains or molecules past one another.", "The remaining notes are on the crystal's structure and ground state.", "At its size, the gap in r²SCAN+rVV10 is typically 20 to 40% too narrow, by our tests, and can be under half the real one."]}, "run_times": {"this_property": ["r²SCAN+rVV10 single point, 89 runs: from 14 s (8 atoms, 336 k-points) to 4.6 min (32 atoms, 84 k-points) on 16 vCPUs, summing to 1.8 h.", "r²SCAN DFPT permittivity and Born charges with their ground state (8 atoms, 126 k-points, 840-point k-mesh for the density and further k-points of its own for the field's response): 10 min on 16 vCPUs (Intel Xeon).", "phonopy, phonon spectrum and thermal properties from given force constants (8 atoms): 3 s on 4 vCPUs (AMD EPYC).", "phonopy, phonon density of states from given force constants (8 atoms): 3 s on 4 vCPUs (AMD EPYC).", "phonopy, phonon dispersion from given force constants (8 atoms): 1 s on 4 vCPUs (AMD EPYC).", "Together these used 31 vCPU-hours."]}}